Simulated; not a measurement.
{"step": "Ta((CH3)3CN)(HN(CH3)2)N* → Ta((CH3)3CN)N* + HN(CH3)2*", "face": "ε-TaN(10-11)", "about": "Part of a network of reactions for the thermal atomic layer deposition of TaN on itself. The slab was cut from the crystal at rev-vdW-DF2's lattice (a = 5.210, c = 2.913 Å), and is 9.2 Å thick, with its lowest 58% of atoms held and N outermost. In rev-vdW-DF2 it had the lowest surface energy of 12 endings with the film's own formula, of 4 low-index faces that aren't polar, each in its smallest cell. In rev-vdW-DF2's tests of this slab with Cl, CO and an adatom, a finer k-mesh than the energies' moved an energy of adsorption by up to 0.02 eV (0.7%), a wider cell (where the site was the same) by 0.006 eV (0.3%), and more held layers by 0.03 eV (1.1%), where the percentages are of those energies' mean size. Vibrations are taken on a rigid slab, so by the reduced mass the stretch of a bond to one of its N, other than H's, can be a quarter or more too low. The film is taken to be this form of the crystal, though it may grow in another, or be amorphous.", "method": "Plane-wave PAW DFT in our DFT code. rev-vdW-DF2 made the structures and vibrations, from starts that learned potentials proposed, and r²SCAN+rVV10, optB88-vdW and RPBE are single points on those structures. optB88-vdW is close kin to rev-vdW-DF2, so their agreement shows little, and RPBE has no dispersion, so it binds large fragments too weakly. A star marks what is adsorbed. Each fragment is alone in its cell on a clean face, where a film that grows is crowded and rough. Energies are electronic, with no zero-point energy unless they say so. The slab is Ta84N84, with its lowest 98 atoms held, in a cell of 1.96 nm² by 27.5 Å, with a dipole correction. Its k-mesh is 2×2 shifted for structures and 2×2 shifted for energies, which are extrapolated from a Gaussian smearing of 0.2 eV. Each energy had a search for lower electronic states. rev-vdW-DF2's also tested for a magnet, and the other methods have spin only where it found one. Wavenumbers are with the slab held still, so by the reduced mass the stretch of a bond to one of its atoms is too low, by up to about half where that atom is much the lighter. Reactants and products are each at their lowest found, and apart, from runs that aren't among those timed here. Atoms count as bonded within 1.22 times the sum of their covalent radii plus 0.1 Å, and hollows of different stacking aren't told apart.", "search": "The learned potential PET-MAD began 18 scans and 40 guesses with the bonds half made, and refined the lowest, which it also tried at 24 other places. Another learned potential climbed from 32 copies of the lowest tops. A second search began from a low pose of Ta((CH3)3CN)(HN(CH3)2)N* that DFT had relaxed, and DFT also tried pulling that apart. DFT tried 2 of the lowest paths, and a lower one may exist. Moves between sites and conformers are taken to be faster than the step. One calculator jumped between all these structures, which is the likely cause of any warning on its trajectory's energy.", "known_errors": ["Against 15 barriers of small molecules on Ru, Rh, Ir and NiAl, derived from measurements (three are those of functionals that match molecular beams, one of them RPBE), the mean absolute error was 0.41 eV (46% of the mean size) in rev-vdW-DF2, 0.50 (55%) in r²SCAN+rVV10, 0.35 (39%) in optB88-vdW and 0.16 (18%) in RPBE. On average rev-vdW-DF2 put the 7 from the gas 0.56 eV (77%) too low, the 5 splittings on the surface 0.29 eV (31%) too low and the 3 recombinations 0.28 eV (22%) too high. In rev-vdW-DF2, 29 differences between them of over 0.2 eV (0.87 on average) were 58% off, and 86% had the right sign. So rev-vdW-DF2 missed our pass mark (0.2 eV and 25%, with differences under 50% off and 85% right in sign). RPBE met it. Trends between faces are barely tested. No measured case had a halogen, a precursor or a large ligand, or was on Mo or a silicide.", "In all 26 whole reactions that were checked against tabulated enthalpies (of metal halides, carbonyls and RuO₄), all four methods put the way from the gaseous precursor to the film too far uphill, by a mean 1.6 to 1.9 eV a molecule (47% to 57% of the mean size). Their spread doesn't show this error, and how it's shared among the steps is unknown.", "A random 162 steps were searched again on PET-MAD alone, about three times as hard and from another seed. In rev-vdW-DF2 its top was over 0.1 eV lower (about 14% of a typical barrier) in 24, and that much higher in 11. Only 10 of the lower ones were converged saddles that lead to the products, and those were at most 0.5 eV lower.", "As a test of the program alone, VASP made r²SCAN+rVV10 single points on the same structures for 1099 steps of smaller fragments without spin. Its barriers differed from our DFT code's by a mean 0.004 eV (0.6% of their mean size), and by at most 0.03."], "outcome": "The top is a saddle that was converged on DFT's forces, with a negative curvature along its mode. DFT relaxations from its two sides gave the structures before and after it. Those could stop at 0.05 eV/Å, so either may be a shelf and no true minimum. The saddle's mode hardly changes the reacting Ta–N distance, so it's mainly another motion, such as a turn, a slide or an approach to the slab.", "top_above_the_reactants_eV": {"rev-vdW-DF2": 1.22, "r²SCAN+rVV10": 1.35, "optB88-vdW": 1.32, "RPBE": 1.24, "range": "0.13 eV, 10% of their mean size (0.13 eV without RPBE)"}, "reaction_energy_eV": {"rev-vdW-DF2": -0.1, "r²SCAN+rVV10": 0.02, "optB88-vdW": 0.0, "RPBE": -0.02, "range": "0.12 eV, of values near zero (0.12 eV without RPBE)", "signs": "too near zero to tell"}, "rates": {"about": "By transition-state theory, at kT/h over the highest in free energy of the top and the two sides, with no tunnelling, diffusion or count of equivalent paths. Where two fragments meet, a constant is per site, and is to be multiplied by both coverages. The adsorbate's atoms vibrate harmonically on a rigid slab, with imaginary modes and those under 50 cm⁻¹ raised to that, which understates the entropy of what is loosely bound.", "°C": [200, 300, 400], "forward": {"rev-vdW-DF2_zero_point_change_to_the_top_eV": -0.09, "rev-vdW-DF2_prefactor_over_the_top_at_300_°C_per_s": "1.7e+13", "log10_rate_constant_per_s": {"rev-vdW-DF2": [1.2, 3.3, 4.8], "r²SCAN+rVV10": [-0.3, 2.1, 3.8], "optB88-vdW": [0.1, 2.4, 4.1], "RPBE": [0.9, 3.1, 4.7], "range": [1.5, 1.2, 1.0], "range_without_RPBE": [1.5, 1.2, 1.0]}}, "backward": {"rev-vdW-DF2_zero_point_change_to_the_top_eV": -0.08, "rev-vdW-DF2_prefactor_over_the_top_at_300_°C_per_s": "1.4e+13", "log10_rate_constant_per_s": {"rev-vdW-DF2": [-0.1, 2.2, 3.9], "r²SCAN+rVV10": [-0.3, 2.1, 3.8], "optB88-vdW": [-0.1, 2.2, 3.9], "RPBE": [0.5, 2.8, 4.3], "range": [0.8, 0.7, 0.5], "range_without_RPBE": [0.2, 0.1, 0.1]}}}, "in_rev-vdW-DF2": {"apart": {"Ta((CH3)3CN)(HN(CH3)2)N*": "Ta to 1 N and 4 Ta; N to 1 Ta; N to 2 Ta", "Ta((CH3)3CN)N*": "Ta to 2 N and 4 Ta; N to 1 Ta; N to 2 Ta", "HN(CH3)2*": "N to 1 Ta"}, "along_the_path": {"before": {"eV_against_the_top_on_the_structures_mesh": -0.83, "parting_Ta1–N20_Å": 2.34, "bonded": "Ta to 2 N and 4 Ta; N to 1 Ta; N to 2 Ta"}, "top": {"eV_against_the_top_on_the_structures_mesh": 0.0, "parting_Ta1–N20_Å": 3.63, "bonded": "Ta to 2 N and 4 Ta; N to 1 Ta; C to 1 Ta; N to 2 Ta"}, "after": {"eV_against_the_top_on_the_structures_mesh": -1.2, "parting_Ta1–N20_Å": 4.1, "bonded": "Ta to 2 N and 4 Ta; N to 1 Ta (×2); N to 2 Ta"}}, "at_the_top": {"bonds_to_the_slab_Å": {"Ta1–N(s)": [2.01, 2.06], "Ta1–Ta(s)": [2.68, 3.04, 3.3, 3.32], "N15–Ta(s)": [2.03], "C22–Ta(s)": [2.74], "N26–Ta(s)": [2.04, 2.16]}, "own_bonds_Å": {"C2–C6": 1.53, "C6–C7": 1.53, "Ta1–C11": 2.69, "C6–C11": 1.55, "Ta1–N15": 2.04, "C6–N15": 1.47, "C16–N20": 1.46, "N20–C22": 1.46, "Ta1–N26": 2.02}, "bader_charge_e": -0.53, "bader_charges_e": {"Ta1": 1.99, "C2": 0.01, "C6": 0.38, "C7": 0.03, "C11": -0.07, "N15": -1.34, "C16": 0.34, "N20": -0.98, "C22": 0.23, "N26": -1.46}, "work_function_eV": {"clean": 4.27, "with_it": 3.36}, "d_band_centre_of_the_bonded_atoms_when_clean_eV": 0.89, "largest_move_of_a_slab_atom_Å": 0.22, "wavenumbers_cm-1": "160i 43 55 58 59 81 91 111 116 146 158 163 189 227 231 242 266 288 289 313 326 342 382 386 459 475 497 618 673 745 755 875 882 913 922 973 988 993 1004 1055 1123 1136 1165 1189 1192 1214 1305 1341 1361 1364 1409 1412 1414 1418 1425 1429 1432 1437 1451 1456 1460 1510 2600 2774 2834 2864 2869 2924 2931 2933 2957 2989 2992 3002 3017 3019 3025 3386", "structure_Å": "Ta1 0.00 0.00 0.99; C2 0.71 3.44 2.89; H3 -0.19 3.61 2.29; H4 1.52 4.03 2.44; H5 0.53 3.79 3.92; C6 1.09 1.95 2.88; C7 2.34 1.72 3.73; H8 2.18 2.04 4.77; H9 2.63 0.66 3.73; H10 3.18 2.29 3.31; C11 -0.09 1.12 3.43; H12 0.19 0.04 3.48; H13 -1.01 1.26 2.82; H14 -0.39 1.38 4.46; N15 1.33 1.45 1.53; C16 -2.29 -3.28 3.03; H17 -2.66 -2.28 3.30; H18 -2.38 -3.95 3.90; H19 -2.95 -3.66 2.23; N20 -0.93 -3.16 2.51; H21 -0.32 -2.73 3.20; C22 -0.36 -4.43 2.09; H23 -0.08 -5.14 2.90; H24 -1.08 -4.97 1.45; H25 0.63 -4.27 1.55; N26 -1.95 -0.31 0.55; Ta(s) -1.04 -0.96 -1.29; Ta(s) 2.27 -1.45 -0.91; Ta(s) -1.46 2.31 -0.88; N(s) 0.03 0.88 -0.88; Ta(s) 1.93 1.94 -0.35; N(s) 0.51 -1.72 0.08; Ta(s) -0.07 -3.64 -0.52; Ta(s) -3.66 0.13 -0.48"}}, "notes": ["Whatever has over nine atoms other than H is in a wider cell than the rest. Each energy is taken against its own cell's clean slab."], "run_times": ["a search for a fragment's poses with the learned potential PET-MAD (194 atoms): 1,473 s on 16 vCPUs (AMD EPYC).", "a search for a step's saddles with the learned potential PET-MAD, 2 runs (194 atoms): 2,836 to 3,213 s each on 16 vCPUs (AMD EPYC, Intel Xeon).", "rev-vdW-DF2 search for a saddle and its ends in our DFT code, with the learned potential PET-MAD choosing the steps, 4 runs (194 atoms): 6,531 to 23,214 s each on 16 vCPUs (AMD EPYC, Intel Xeon).", "rev-vdW-DF2 relaxation of a slab in our DFT code (168 atoms): 202 s on 16 vCPUs (Intel Xeon).", "a run of our DFT code that needed more memory, 2 runs (168 to 194 atoms): 312 to 659 s each on 16 vCPUs (AMD EPYC, Intel Xeon).", "rev-vdW-DF2 single point on a slab in our DFT code, with a search for lower electronic states, 2 runs (168 to 194 atoms): 890 to 1,516 s each on 32 vCPUs (AMD EPYC, Intel Xeon).", "r²SCAN+rVV10 single point on a slab in our DFT code, with a search for lower electronic states, 2 runs (168 to 194 atoms): 591 to 1,000 s each on 16 vCPUs (AMD EPYC, Intel Xeon).", "optB88-vdW single point on a slab in our DFT code, with a search for lower electronic states, 2 runs (168 to 194 atoms): 268 to 496 s each on 16 vCPUs (Intel Xeon).", "RPBE single point on a slab in our DFT code, with a search for lower electronic states, 2 runs (168 to 194 atoms): 194 to 431 s each on 16 vCPUs (AMD EPYC, Intel Xeon).", "rev-vdW-DF2 single point on a slab in our DFT code, with a search for lower electronic states (168 atoms): 192 s on 16 vCPUs (AMD EPYC).", "searches for saddles and their ends with a learned potential, and not DFT (194 atoms): 43 s on one shared H100.", "rev-vdW-DF2 force constants of an adsorbate by finite differences in our DFT code, 5 runs (194 atoms): 3,623 to 5,656 s each on 16 vCPUs (AMD EPYC, Intel Xeon)."]}